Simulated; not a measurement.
{"material": "amorphous SiO₂/largely crystalline HfO₂ with an oxide layer of 50% Hg and 50% La", "family": "dipole layers between amorphous silica and largely crystalline hafnia", "design": {"dopant": "La", "codopant": "Hg", "share": 50}, "added_cations_1e14_per_cm2": {"Hg": 3.63, "La": 3.63}, "method": "Learned potentials made this structure. NEP89 quenched the two films, and PET-MAD relaxed them, and then, with every mass set to 25 u, melted the middle of the stack at 5000 K, held it at 3200 K for 4.5 ps, cooled it to 1400 K in 9 ps and then to 100 K, and relaxed it. r²SCAN at 500 eV (PAW, Γ point, dipole correction) then relaxed it for up to 12 steps, towards 0.12 eV/Å. Atoms tagged 0 stayed where the potentials put them, and those tagged 2 moved as one body. The undoped stacks' and crystalline oxides' values were calculated beforehand in the DFT code, with the same PAW files. A threshold shift is the vacuum step of a blank, which is the same stack with a layer of HfO₂, less this stack's.", "check_against_measurements": "This method missed its check: for six elements, differences between mean shifts were 0.32 V off, where 0.25 was allowed and predicting no change gives 0.44. That supports a large change's direction, and not its size. The other quantities are unchecked. No measured shift was compared for Hg.", "limits": "There is no silicon channel, gate metal or fixed charge, and the layer was put at the interface by hand. The potentials have no explicit long-range electrostatics. PET-MAD's energies favour large dipoles more than r²SCAN's do, so it probably exaggerates differences between layers. The slab's free faces can set its gap. The melt's height is fixed by an assumed volume for each oxide, which the added thickness mostly repeats.", "note": "This is one small glass. Its step scatters from glass to glass by 0.6 to 1.2 V, depending on the layer, so only the mean of many is a prediction. A state's shares are as the DFT code divides it among the atoms, and another division would give other shares.", "zero_of_the_shifts": "The blank only adds HfO₂ to HfO₂, which should shift nothing, yet its vacuum step lies 0.26 ± 0.05 V from that of the stack with no layer, for an unknown cause. So the zero of these shifts is unsure by about that much, and those from the blank were mostly more negative than the measured ones.", "left_out_of_the_mean_because": "the gap was under 0.2 eV", "r2SCAN": {"vacuum_step_hafnia_less_silica_eV": -0.773, "slab_gap_eV": 0.03, "highest_filled_state_shares": {"Si": 0.08, "O": 0.92, "Hf": 0.0, "Hg": 0.0, "La": 0.0}, "lowest_empty_state_shares": {"Si": 0.01, "O": 0.78, "Hf": 0.02, "Hg": 0.17, "La": 0.02}, "threshold_shift_V": 0.152, "largest_force_left_eV_per_angstrom": 1.001, "dopants": {"Hg": {"effective_coordination_number": 2.68, "oxygen_bond_angstrom": 2.169, "share_of_its_oxygens_on_Si": 0.64, "share_of_its_oxygens_on_Hf": 0.36}, "La": {"effective_coordination_number": 5.51, "oxygen_bond_angstrom": 2.415, "share_of_its_oxygens_on_Si": 0.5, "share_of_its_oxygens_on_Hf": 0.55}}, "Si_O_Si_bridges": 40, "oxygens_on_one_Si": 15, "O_O_bonds": 0}, "structure_from_the_learned_potentials": {"cell_angstrom": [10.5, 10.5, 30.0], "elements": "Si O O Si Si O O O O Si O O O Si O Si O Si O O O O Si O Si Si Si Si O O Si O O O Si Si Si Si O O O O Si O O O Si O O O O O O O O Si O O O O O O O O O Si O Si O Si O Si O O O Hf O O Hf O Hf Hf Hf O O Hf Hf O Hf O O O Hf O Hf O O O O O Hf Hf O O Hf O Hf O O O O O O Hf Hf O O Hf O O O O O Hf O Hf O O O Hf O Hf O O O Hf Hf O O Hf O O O O Hg La Hg O O O O O O La La La Hg Hg O O O O", "tags": "011110101110101011011100011100110011010010000101001111111101111000100001212211212121211222211211112122212211112111122122121122222212211212112121111111111111111111", "positions_angstrom": [[6.169, 8.598, 8.831], [9.276, 1.795, 12.747], [9.85, 3.182, 9.978], [8.768, 0.586, 11.846], [6.051, 4.112, 15.504], [3.147, 6.063, 7.071], [2.84, 9.118, 9.689], [7.966, 6.501, 6.328], [5.67, 8.003, 10.245], [6.325, 10.03, 13.277], [5.298, 4.67, 14.178], [3.481, 0.656, 8.491], [2.958, 4.947, 13.045], [1.668, 5.991, 7.762], [6.184, 8.458, 12.844], [1.436, 3.488, 6.462], [2.262, 9.961, 13.298], [3.306, 0.734, 13.54], [7.749, 8.847, 9.022], [8.497, 7.121, 15.16], [5.018, 1.282, 10.5], [9.789, 9.88, 12.432], [9.06, 3.06, 6.808], [9.16, 4.525, 7.452], [2.323, 1.757, 8.679], [9.001, 3.584, 15.792], [4.509, 4.833, 12.751], [1.631, 8.199, 9.784], [2.502, 4.258, 5.449], [5.231, 5.897, 5.671], [9.114, 8.109, 9.488], [7.649, 4.283, 15.126], [0.892, 1.212, 9.2], [1.892, 6.64, 9.241], [5.247, 7.678, 11.753], [10.145, 8.328, 12.172], [6.396, 6.218, 6.815], [2.5, 8.378, 12.929], [6.425, 4.864, 7.753], [9.197, 1.808, 7.841], [7.168, 10.171, 14.637], [5.918, 7.503, 7.671], [6.14, 3.351, 7.176], [2.119, 2.193, 7.126], [5.834, 2.175, 8.245], [2.952, 2.779, 9.827], [3.899, 4.96, 6.099], [3.768, 8.22, 11.997], [10.445, 3.09, 5.868], [4.702, 3.563, 6.426], [8.74, 1.975, 15.908], [3.079, 1.723, 12.275], [1.244, 8.103, 11.661], [10.257, 7.546, 13.563], [5.305, 6.101, 12.06], [3.948, 2.379, 11.07], [4.791, 3.615, 11.69], [9.009, 0.672, 10.25], [7.493, 2.953, 6.293], [0.548, 7.036, 16.003], [9.084, 7.743, 11.106], [0.118, 8.748, 9.367], [2.658, 1.453, 14.848], [9.209, 6.753, 8.659], [0.376, 6.528, 6.841], [5.028, 0.92, 8.91], [7.211, 0.2, 12.084], [9.854, 1.72, 9.324], [5.696, 10.062, 8.41], [9.309, 6.097, 7.211], [1.32, 4.409, 7.822], [9.974, 7.898, 15.211], [7.256, 10.039, 22.733], [5.442, 8.566, 20.866], [2.002, 2.304, 24.499], [5.506, 3.675, 23.023], [4.845, 0.198, 13.491], [3.801, 3.251, 18.717], [3.758, 6.259, 24.126], [9.031, 6.122, 20.658], [2.006, 3.674, 23.026], [6.954, 0.903, 16.187], [9.005, 8.925, 23.026], [1.936, 0.882, 20.849], [5.508, 5.114, 24.549], [7.169, 2.104, 20.433], [0.259, 7.197, 20.414], [7.254, 7.513, 22.542], [0.258, 6.26, 24.126], [0.253, 7.512, 22.541], [9.005, 7.555, 24.499], [2.222, 4.882, 16.881], [1.863, 9.934, 19.422], [5.507, 10.364, 24.549], [1.973, 4.636, 19.023], [7.522, 8.446, 18.886], [3.759, 5.845, 18.806], [9.011, 3.41, 20.855], [2.003, 7.554, 24.501], [0.261, 0.575, 18.864], [2.005, 8.924, 23.027], [7.257, 6.26, 24.125], [3.75, 7.512, 22.543], [3.366, 0.626, 18.81], [0.256, 1.011, 24.124], [0.256, 10.038, 22.735], [0.2, 1.998, 20.395], [5.514, 6.086, 20.532], [5.555, 0.95, 20.318], [0.282, 5.824, 18.871], [0.252, 2.262, 22.54], [9.241, 4.41, 17.107], [0.334, 3.307, 18.942], [9.062, 4.644, 19.088], [7.279, 7.192, 20.407], [9.006, 10.363, 24.549], [3.749, 2.262, 22.54], [5.574, 4.682, 18.978], [0.257, 4.789, 22.736], [2.006, 10.363, 24.55], [2.106, 3.413, 20.813], [5.503, 2.305, 24.495], [1.966, 8.639, 20.981], [3.757, 7.196, 20.431], [2.008, 5.112, 24.551], [3.756, 1.011, 24.124], [9.003, 2.305, 24.495], [3.756, 4.788, 22.736], [5.503, 7.555, 24.497], [9.006, 3.676, 23.023], [5.107, 7.89, 16.991], [7.256, 1.012, 24.122], [3.755, 10.038, 22.736], [8.824, 0.879, 20.455], [7.197, 3.256, 18.839], [5.505, 8.926, 23.025], [3.726, 1.991, 20.369], [7.251, 2.264, 22.539], [5.452, 3.452, 20.843], [9.056, 9.817, 19.154], [9.007, 5.114, 24.549], [9.052, 8.692, 20.919], [7.257, 4.791, 22.733], [0.254, 8.583, 18.914], [8.903, 4.181, 11.436], [1.44, 5.167, 14.742], [6.842, 7.448, 16.228], [10.256, 3.59, 14.755], [3.246, 8.439, 18.823], [7.323, 5.779, 18.848], [2.516, 7.484, 14.223], [5.159, 0.297, 16.68], [5.58, 4.849, 16.842], [0.025, 1.011, 14.541], [3.007, 7.145, 16.852], [5.416, 9.694, 18.648], [8.224, 5.752, 13.318], [3.68, 2.039, 16.813], [5.86, 2.525, 15.625], [9.998, 9.478, 15.459], [2.022, 6.096, 20.616], [7.67, 0.298, 17.945]]}, "structure_after_r2SCAN": {"cell_angstrom": [10.5, 10.5, 30.0], "elements": "Si O O Si Si O O O O Si O O O Si O Si O Si O O O O Si O Si Si Si Si O O Si O O O Si Si Si Si O O O O Si O O O Si O O O O O O O O Si O O O O O O O O O Si O Si O Si O Si O O O Hf O O Hf O Hf Hf Hf O O Hf Hf O Hf O O O Hf O Hf O O O O O Hf Hf O O Hf O Hf O O O O O O Hf Hf O O Hf O O O O O Hf O Hf O O O Hf O Hf O O O Hf Hf O O Hf O O O O Hg La Hg O O O O O O La La La Hg Hg O O O O", "tags": "011110101110101011011100011100110011010010000101001111111101111000100001212211212121211222211211112122212211112111122122121122222212211212112121111111111111111111", "positions_angstrom": [[6.169, 8.598, 8.831], [9.216, 1.723, 12.764], [9.855, 3.172, 9.98], [8.699, 0.539, 11.843], [5.528, 4.077, 15.231], [3.147, 6.063, 7.071], [2.814, 9.104, 9.595], [7.966, 6.501, 6.328], [5.686, 8.005, 10.249], [6.202, 10.021, 13.326], [4.596, 4.753, 14.092], [3.481, 0.656, 8.491], [2.582, 4.902, 12.497], [1.668, 5.991, 7.762], [6.094, 8.427, 12.888], [1.436, 3.488, 6.462], [2.144, 9.842, 13.352], [3.156, 0.648, 13.451], [7.749, 8.847, 9.022], [8.469, 6.981, 15.103], [5.006, 1.274, 10.5], [9.704, 9.82, 12.451], [9.06, 3.06, 6.808], [9.16, 4.525, 7.452], [2.323, 1.757, 8.679], [8.492, 3.666, 15.476], [4.158, 4.874, 12.516], [1.589, 8.191, 9.753], [2.502, 4.258, 5.449], [5.231, 5.897, 5.671], [9.109, 8.116, 9.456], [7.103, 4.338, 14.826], [0.892, 1.212, 9.2], [1.892, 6.64, 9.241], [5.167, 7.718, 11.728], [10.114, 8.299, 12.133], [6.396, 6.218, 6.815], [2.454, 8.318, 12.833], [6.425, 4.864, 7.753], [9.197, 1.808, 7.841], [6.899, 10.234, 14.763], [5.918, 7.503, 7.671], [6.14, 3.351, 7.176], [2.119, 2.193, 7.126], [5.834, 2.175, 8.245], [2.947, 2.792, 9.797], [3.899, 4.96, 6.099], [3.724, 8.388, 11.883], [10.445, 3.09, 5.868], [4.702, 3.563, 6.426], [8.32, 2.043, 15.712], [2.963, 1.601, 12.161], [1.206, 8.111, 11.576], [10.24, 7.436, 13.471], [5.064, 6.132, 11.989], [3.891, 2.332, 11.046], [4.69, 3.58, 11.692], [8.983, 0.67, 10.257], [7.493, 2.953, 6.293], [0.575, 6.768, 15.799], [9.069, 7.73, 11.058], [0.103, 8.766, 9.314], [2.419, 1.439, 14.695], [9.209, 6.753, 8.659], [0.376, 6.528, 6.841], [5.028, 0.92, 8.91], [7.15, 0.15, 12.152], [9.854, 1.72, 9.324], [5.696, 10.062, 8.41], [9.309, 6.097, 7.211], [1.32, 4.409, 7.822], [9.958, 7.704, 15.138], [6.698, 9.613, 22.384], [4.895, 8.167, 20.454], [1.444, 1.878, 24.15], [4.949, 3.249, 22.674], [4.696, 0.148, 13.449], [3.329, 2.831, 18.456], [3.2, 5.832, 23.777], [8.501, 5.725, 20.327], [1.448, 3.248, 22.677], [6.565, 1.078, 16.244], [8.448, 8.499, 22.677], [1.358, 0.404, 20.49], [4.951, 4.687, 24.2], [6.665, 1.65, 20.039], [-0.267, 6.79, 20.098], [6.697, 7.087, 22.193], [-0.3, 5.834, 23.777], [-0.305, 7.086, 22.192], [8.448, 7.129, 24.15], [1.84, 4.022, 16.472], [1.31, 9.484, 19.012], [4.95, 9.937, 24.2], [1.418, 4.222, 18.783], [6.979, 8.076, 18.515], [3.211, 5.39, 18.498], [8.403, 2.974, 20.466], [1.445, 7.127, 24.152], [-0.303, 0.174, 18.506], [1.447, 8.498, 22.678], [6.7, 5.834, 23.776], [3.193, 7.086, 22.194], [2.802, 0.21, 18.475], [-0.302, 0.585, 23.775], [-0.302, 9.612, 22.386], [-0.35, 1.566, 20.063], [4.941, 5.696, 20.274], [4.986, 0.536, 20.066], [-0.208, 5.418, 18.578], [-0.306, 1.836, 22.19], [8.644, 4.427, 16.832], [-0.235, 2.908, 18.595], [8.554, 4.294, 18.8], [6.732, 6.826, 20.082], [8.448, 9.937, 24.2], [3.192, 1.836, 22.191], [5.056, 4.29, 18.752], [-0.3, 4.363, 22.387], [1.449, 9.936, 24.201], [1.555, 2.954, 20.446], [4.946, 1.879, 24.146], [1.454, 8.2, 20.584], [3.181, 6.808, 20.091], [1.451, 4.686, 24.202], [3.199, 0.585, 23.775], [8.445, 1.879, 24.146], [3.198, 4.362, 22.387], [4.946, 7.128, 24.148], [8.448, 3.25, 22.674], [4.856, 7.845, 16.422], [6.699, 0.585, 23.773], [3.198, 9.612, 22.387], [8.336, 0.44, 20.245], [6.582, 2.759, 18.344], [4.948, 8.5, 22.676], [3.146, 1.475, 20.08], [6.694, 1.838, 22.19], [4.976, 3.044, 20.476], [8.512, 9.417, 18.9], [8.449, 4.687, 24.2], [8.466, 8.251, 20.582], [6.699, 4.364, 22.384], [-0.335, 8.171, 18.601], [8.814, 4.251, 11.291], [1.133, 4.976, 14.245], [6.733, 7.442, 15.973], [9.75, 3.76, 14.466], [2.776, 7.994, 18.383], [6.757, 5.353, 18.626], [2.491, 7.215, 13.961], [4.66, 0.58, 16.653], [4.983, 4.707, 16.608], [-0.286, 0.915, 14.639], [3.053, 6.609, 16.429], [4.849, 9.394, 18.296], [7.964, 5.838, 13.089], [3.236, 2.168, 16.512], [5.443, 2.481, 15.233], [9.981, 9.277, 15.436], [1.495, 5.651, 20.328], [7.1, 0.124, 17.906]]}, "run_times": ["melt and quench of 2 cells with the learned potential PET-MAD, 64 runs (162 atoms): 2,483 to 5,645 s each on 4 vCPUs (AMD EPYC, Intel Xeon).", "r²SCAN relaxation, 117 runs (162 atoms): 129 to 1,489 s each on 16 vCPUs (AMD EPYC, Intel Xeon).", "HSE06 single point, 3 runs (162 atoms): 426 to 849 s each on 16 vCPUs (AMD EPYC, Intel Xeon)."]}